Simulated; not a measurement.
{"formula": "BaFe2(PO4)2", "space_group": "P1", "property": "a calculation that gave no result", "of": {"calculation": "a core-hole calculation", "settings": {"element": "Ba", "functional": "hse06"}}, "method": {"name": "a core-hole calculation in HSE06, for the crystal as relaxed in r²SCAN+U (U = 2.5 eV on Fe)", "program": "dft"}, "notes": ["The remaining notes are on the crystal's structure and ground state.", "In our tests on oxides, the gap in r²SCAN with a U missed measured ones by 0.5 eV on average, and was about as often too wide as too narrow.", "r²SCAN+U can choose the wrong magnetic order, or give one to a crystal that really has none.", "With a U, an order of the d orbitals can distort a crystal far more than it really does."], "structure": {"cell": {"a": 4.882, "b": 4.887, "c": 8.27, "alpha": 73.25, "beta": 73.7, "gamma": 60.16}, "sites": [["Ba", "1a", 0, 0, 0], ["Fe", "1a", 0.1728, 0.1665, 0.4898], ["Fe", "1a", 0.8265, 0.8405, 0.5106], ["P", "1a", 0.4232, 0.4301, 0.7279], ["P", "1a", 0.5822, 0.5792, 0.2728], ["O", "1a", 0.1552, 0.4438, 0.6528], ["O", "1a", 0.2579, 0.853, 0.3394], ["O", "1a", 0.3497, 0.3614, 0.9215], ["O", "1a", 0.4347, 0.7567, 0.6679], ["O", "1a", 0.5769, 0.2495, 0.3419], ["O", "1a", 0.6369, 0.6411, 0.0791], ["O", "1a", 0.7536, 0.1609, 0.665], ["O", "1a", 0.8579, 0.5733, 0.3352]], "relaxed_in": "r²SCAN+U (U = 2.5 eV on Fe)", "starting_structure": "a calculated one from the Materials Project"}, "ground_state": {"method": "r²SCAN+U", "program": "dft", "energy_above_hull_meV_per_atom": 0, "magnetic_order": "antiferromagnetic"}, "notes_on_the_results": {"notes": ["The electrons did not reach self-consistency.", "The remaining notes are on the crystal's structure and ground state.", "The crystal's relaxation began in space group R-3 with 13 atoms in the primitive cell, and didn't keep that symmetry."]}, "run_times": {"this_calculation": ["HSE06 single point (26 atoms, 16 k-points, spin-polarised): 13 min on 16 vCPUs (AMD EPYC).", "PBEsol+U DFPT permittivity and Born charges with their ground state (26 atoms, 36 k-points, 96-point k-mesh for the field's response in a reduced basis, spin-polarised): 5.3 min on 16 vCPUs (AMD EPYC).", "pydefect, image-charge correction: 2 s on 4 vCPUs (AMD EPYC).", "HSE06 ΔSCF core-level binding energy from a ground state and a core-hole run, with its SCF unconverged (52 atoms, 8 k-points, spin-polarised): 42 min on 16 vCPUs (AMD EPYC).", "Together these used 16 vCPU-hours."]}}